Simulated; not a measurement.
{"formula": "VCo3In2", "space_group": "P4/mmm", "property": "plasma frequency and Fermi velocity", "method": {"name": "r²SCAN", "program": "The DFT code and BoltzTraP2 26.3.1", "known_error": "In our tests on 28 metals, its plasma frequencies missed the measured ones by 13% in the median and were mostly too high, most of all in the magnets Fe and FeSn, at 1.7 and 2.6 times the measured."}, "notes": ["BoltzTraP2 interpolated the bands from 338 irreducible k-points. The sums over the Fermi surface are at 300 K, without spin–orbit coupling. The plasma frequency is Drude's, unscreened. All electrons are taken to have one mean free path λ, which isn't calculated. Correlations that make electrons heavier are left out.", "These are the figures of the magnetic order that is given, and can change much with that order.", "The remaining notes are on the crystal's structure and ground state.", "r²SCAN puts the magnetic metals Cr, Fe and Co too low in energy beside many of their compounds, so one that has been made can seem unstable, most of all where that element is among its competing phases.", "r²SCAN can give a metal moments that are too large, or that the real one lacks, and can choose the wrong order."], "caution": "The crystal's structure or ground state is in some doubt; see the notes after the results.", "values": {"plasma_frequency_eV": 2.65, "rms_fermi_velocity_1e5_m_per_s": 2.6, "resistivity_times_mean_free_path_1e-16_ohm_m2": 20.1, "lowest_plasma_frequency_eV": 1.57, "highest_plasma_frequency_eV": 3.05, "resistivity_times_mean_free_path_along_best_axis_1e-16_ohm_m2": 14.4, "resistivity_times_mean_free_path_along_worst_axis_1e-16_ohm_m2": 94.6, "spin_polarisation_of_current_percent": -19}, "structure": {"cell": {"a": 3.022, "c": 9.237}, "sites": [["V", "1a", 0, 0, 0], ["Co", "1d", 0.5, 0.5, 0.5], ["Co", "2h", 0.5, 0.5, 0.1386], ["In", "2g", 0, 0, 0.3248]], "relaxed_in": "r²SCAN", "starting_structure": "a guess, made by putting other elements into a known structure and scaling its cell"}, "ground_state": {"method": "r²SCAN", "program": "dft", "energy_above_hull_meV_per_atom": 102, "magnetic_order": "ferrimagnetic", "kind_of_order_is_decided_in_this_method": false}, "notes_on_the_results": {"notes": ["The plasma frequency is 3.05 eV in the ab plane and 1.57 along c, with a root mean square of 2.65.", "The resistivity times λ is 14.4 × 10⁻¹⁶ Ω m² in the ab plane and 94.6 along c, with a harmonic mean of 20.1.", "The mean plasma frequency is 1.69 eV for the majority spin and 2.05 eV for the minority spin, which add in squares. In these sums the two spins have 0.32 and 0.24 states per eV and atom, with root-mean-square velocities of 2.19 and 3.07 × 10⁵ m/s. With one relaxation time, the current's spin polarisation is 19%, in favour of the minority spin.", "The remaining notes are on the crystal's structure and ground state.", "The crystal's relaxation moved far from the starting structure."]}, "run_times": {"this_property": ["r²SCAN single point with band energies, 5 runs (12 atoms, 512 k-points, spin-polarised): from 25 s (bands at 63 k-points) to 47 s (bands at 320 k-points) on 16 vCPUs (AMD EPYC), summing to 3.1 min.", "BoltzTraP2, band interpolation and Boltzmann transport, 3 runs (12 atoms, 19 bands): from 5 s (63 irreducible k-points) to 6 s (338 irreducible k-points) on 4 vCPUs (AMD EPYC), summing to 16 s.", "Together these used 50 vCPU-minutes."]}}